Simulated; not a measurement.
{"material": "Ca₅Ge₃ on diamond(001)", "family": "contacts to diamond", "design": {"semiconductor": "diamond", "face": "(001)", "contact": "Ca5Ge3", "termination": null}, "name": "Ca₅Ge₃ on diamond(001)", "semiconductor": "diamond", "semiconductor_face": "(001)", "contact": "Ca5Ge3", "contact_structure": "relaxed from COD 1525750", "contact_space_group": "I4/mcm", "spin": "none, so any magnetic order is left out", "terminating_element": null, "segregated_element": null, "method": "Periodic cells of alternating semiconductor and contact, each with two interfaces and its own orientation of the contact, which takes the strain. The learned potential PET-MAD chose each cell's endings and arrangement. Our DFT code then relaxed all but the semiconductor's middle in r²SCAN (PAW, 480 eV). A barrier joins r²SCAN's Fermi level to the bulk's HSE06 band edges through the electrostatic potential in that middle, with spin–orbit coupling in the valence edge. It and the interface energy are means of the cell's two interfaces. The interface energy is against the bulk semiconductor and the strained contact, whose strain energy is the learned potential's, at the chemical potentials given, which are in the middle of any range that is left free, and against the pure element for any added atoms. That with no reservoir has each cell at the potentials that favour it least, of those that the two crystals allow. A relaxation has settled once its forces are under 0.12 eV/Å and the next step promises under 0.03 eV, or once they are under 0.35 eV/Å and two steps have gained under 0.03 eV.", "check_against_measurements": {"summary": "This method failed its comparison with measurements on such contacts. Against published hole barriers of 38 contacts on bare or terminated diamond, it was 0.62 eV off (root mean square), and 0.31 eV too high on average. The difference between two contacts or terminations was 0.66 eV off, which ties with the 0.67 eV of predicting none. Compounds and interface energies are unchecked. That comparison came before terminated faces were made to keep their order, and a rerun of most of those cases was no better. The calculated gap is 5.30 eV, against a measured 5.47 (as quoted by Baumann and Nemanich, Journal of Applied Physics 83, 2072, 1998). So these values are this method's, and aren't known to be a real contact's.", "properties": {}}, "notes": ["with one cell, the barrier is that of the arrangement found, and another search could give a different one", "every interface is clean and at 0 K; the search lets the outer 3 to 4 Å of each crystal mix, which for a reactive metal can take up most or all of the contact, as that may be only 11 Å thick", "the search is short and can miss the lowest arrangement, and the barriers have no image lowering or band bending", "the k-mesh is shifted to leave out the zone's centre, so states at a band's very edge aren't sampled; a negative barrier means that the Fermi level lies in the band, and its size is rough", "VASP supplied the band edges' small steps from the k-mesh to the true extrema, and the spin–orbit shift"], "electron_barrier_eV": 4.17, "hole_barrier_eV": 1.13, "hse06_band_gap_eV": 5.3, "interface_energy_J_per_m2": 4.01, "interface_energy_with_no_reservoir_J_per_m2": 4.47, "values_are": "means over the cells", "cells_without_a_result": 0, "barrier_standard_error_eV": 0.14, "barrier_standard_error_is": "from the 0.14 eV by which such a contact's cells usually scatter", "chemical_potentials_against_the_elements_eV": {"C": 0.0, "Ca": -0.58, "Ge": -0.97}, "cells": [{"contact_face": "(001)", "contact_strains_percent": [-1.9, -1.9], "area_angstrom2": 57.1, "formula": "C174Ca29Ge14", "electron_barrier_eV": 4.17, "hole_barrier_eV": 1.13, "interface_energy_J_per_m2": 4.01, "rough_electron_barriers_at_the_semiconductors_upper_and_lower_faces_from_the_field_in_its_middle_eV": [4.04, 4.3], "k_mesh": [4, 4, 1], "largest_force_eV_per_angstrom": 0.275, "relaxation_settled": true, "thickest_mixed_layer_angstrom": 0.0, "contact_atoms": 43, "contact_atoms_over_3.6_angstrom_from_the_semiconductors": 34, "structure_from_the_learned_potential": {"lattice_angstrom": [[7.553, 0.0, 0.0], [0.0, 7.553, 0.0], [3.574, 3.792, 39.072]], "species": ["Ca", "Ca", "Ca", "Ca", "Ge", "Ge", "Ca", "Ca", "Ca", "Ca", "Ca", "C", "C", "C", "C", "C", "C", "C", "C", "C", "C", "C", "C", "C", "C", "C", "C", "C", "C", "C", "C", "C", "C", "C", "C", "C", "C", "C", "C", "C", "C", "C", "C", "C", "C", "C", "C", "C", "C", "C", "C", "C", "C", "C", "C", "C", "C", "C", "C", "C", "C", "C", "C", "C", "C", "C", "C", "C", "C", "C", "C", "C", "C", "C", "C", "C", "C", "C", "C", "C", "C", "C", "C", "C", "C", "C", "C", "C", "C", "C", "C", "C", "C", "C", "C", "C", "C", "C", "C", "C", "C", "C", "C", "C", "C", "C", "C", "C", "C", "C", "C", "C", "C", "C", "C", "C", "C", "C", "C", "C", "C", "C", "C", "C", "C", "C", "C", "C", "C", "C", "C", "C", "C", "C", "C", "C", "C", "C", "C", "C", "C", "C", "C", "C", "C", "C", "C", "C", "C", "C", "C", "C", "C", "C", "C", "C", "C", "C", "C", "C", "C", "C", "C", "C", "C", "C", "C", "C", "C", "C", "C", "C", "C", "C", "C", "C", "C", "C", "C", "C", "C", "C", "C", "C", "C", "Ca", "Ca", "Ca", "Ca", "Ge", "Ge", "Ca", "Ca", "Ca", "Ca", "Ge", "Ge", "Ge", "Ge", "Ca", "Ca", "Ca", "Ca", "Ca", "Ca", "Ge", "Ge", "Ca", "Ca", "Ca", "Ca", "Ge", "Ge", "Ge", "Ge", "Ca", "Ca"], "cartesian_positions_angstrom": [[7.233, 4.766, -12.421], [6.184, 0.932, -12.334], [2.48, -0.044, -12.307], [3.466, 3.729, -12.158], [0.938, 2.334, -11.038], [4.953, 6.063, -10.745], [1.25, 6.361, -9.006], [6.595, 3.75, -8.978], [5.947, 0.514, -8.461], [1.971, 2.313, -8.33], [4.156, 5.327, -7.939], [1.99, 4.915, -7.097], [5.47, 2.422, -7.088], [0.379, 5.0, -7.071], [7.21, 2.468, -7.054], [0.424, 0.021, -7.069], [2.091, 0.07, -7.054], [5.078, 6.786, -6.29], [5.103, 3.631, -6.291], [7.522, 3.763, -6.237], [2.431, 6.32, -6.252], [0.099, 6.306, -6.255], [0.014, 1.243, -6.211], [2.417, 3.813, -6.196], [2.454, 1.178, -6.15], [5.094, 1.038, -6.128], [3.772, 3.75, -5.462], [3.785, 6.372, -5.448], [6.308, 6.371, -5.416], [3.764, 1.242, -5.386], [6.275, 3.825, -5.353], [1.236, 3.698, -5.314], [1.26, 1.313, -5.289], [6.32, 1.197, -5.269], [1.264, 6.289, -5.278], [3.803, 5.057, -4.523], [6.276, 5.063, -4.483], [3.769, 2.509, -4.481], [6.31, 2.522, -4.442], [3.754, 7.557, -4.444], [1.252, 7.551, -4.414], [1.25, 5.026, -4.426], [6.33, 7.549, -4.405], [1.247, 2.515, -4.406], [0.0, 0.0, -3.561], [0.0, 2.518, -3.561], [0.0, 5.036, -3.561], [2.518, 0.0, -3.561], [2.518, 2.518, -3.561], [2.518, 5.036, -3.561], [5.036, 0.0, -3.561], [5.036, 2.518, -3.561], [5.036, 5.036, -3.561], [0.0, 1.259, -2.67], [0.0, 3.777, -2.67], [0.0, 6.294, -2.67], [2.518, 1.259, -2.67], [2.518, 3.777, -2.67], [2.518, 6.294, -2.67], [5.036, 1.259, -2.67], [5.036, 3.777, -2.67], [5.036, 6.294, -2.67], [1.259, 6.294, -1.78], [1.259, 1.259, -1.78], [1.259, 3.777, -1.78], [3.777, 6.294, -1.78], [3.777, 1.259, -1.78], [3.777, 3.777, -1.78], [6.294, 6.294, -1.78], [6.294, 1.259, -1.78], [6.294, 3.777, -1.78], [1.259, 7.553, -0.89], [1.259, 2.518, -0.89], [1.259, 5.036, -0.89], [3.777, 7.553, -0.89], [3.777, 2.518, -0.89], [3.777, 5.036, -0.89], [6.294, 7.553, -0.89], [6.294, 2.518, -0.89], [6.294, 5.036, -0.89], [2.518, 5.036, 0.0], [2.518, 0.0, 0.0], [2.518, 2.518, 0.0], [5.036, 5.036, 0.0], [5.036, 0.0, 0.0], [5.036, 2.518, 0.0], [7.553, 5.036, 0.0], [7.553, 0.0, 0.0], [7.553, 2.518, 0.0], [2.518, 6.294, 0.89], [2.518, 1.259, 0.89], [2.518, 3.777, 0.89], [5.036, 6.294, 0.89], [5.036, 1.259, 0.89], [5.036, 3.777, 0.89], [7.553, 6.294, 0.89], [7.553, 1.259, 0.89], [7.553, 3.777, 0.89], [3.777, 3.777, 1.78], [3.777, 6.294, 1.78], [3.777, 1.259, 1.78], [6.294, 3.777, 1.78], [6.294, 6.294, 1.78], [6.294, 1.259, 1.78], [1.259, 3.777, 1.78], [1.259, 6.294, 1.78], [1.259, 1.259, 1.78], [3.777, 5.036, 2.67], [3.777, 7.553, 2.67], [3.777, 2.518, 2.67], [6.294, 5.036, 2.67], [6.294, 7.553, 2.67], [6.294, 2.518, 2.67], [1.259, 5.036, 2.67], [1.259, 7.553, 2.67], [1.259, 2.518, 2.67], [5.036, 2.518, 3.561], [5.036, 5.036, 3.561], [5.036, 0.0, 3.561], [7.553, 2.518, 3.561], [7.553, 5.036, 3.561], [7.553, 0.0, 3.561], [2.518, 2.518, 3.561], [2.518, 5.036, 3.561], [2.518, 0.0, 3.561], [2.522, 1.253, 4.447], [7.538, 3.777, 4.443], [2.521, 3.776, 4.444], [2.525, 6.3, 4.456], [5.042, 3.773, 4.444], [7.546, 1.252, 4.445], [5.049, 1.257, 4.451], [7.542, 6.301, 4.452], [5.04, 6.299, 4.456], [1.248, 3.776, 5.3], [1.245, 6.309, 5.32], [1.258, 1.255, 5.311], [3.791, 3.767, 5.327], [3.79, 1.262, 5.335], [6.29, 1.249, 5.354], [6.285, 3.778, 5.354], [3.796, 6.299, 5.349], [6.29, 6.311, 5.366], [1.255, 5.037, 6.17], [1.262, 2.512, 6.172], [3.777, 5.029, 6.21], [3.773, 2.515, 6.221], [1.244, 0.017, 6.214], [6.3, 2.503, 6.233], [6.288, 5.043, 6.255], [3.791, 0.004, 6.25], [6.293, 0.019, 6.285], [2.496, 5.03, 7.049], [2.503, 2.518, 7.063], [0.044, 2.507, 7.078], [2.5, 7.543, 7.077], [0.032, 5.033, 7.095], [5.014, 2.512, 7.128], [5.006, 5.017, 7.151], [7.55, 0.044, 7.162], [5.06, 0.023, 7.212], [2.533, 1.255, 7.915], [0.013, 3.708, 7.943], [2.497, 3.85, 7.949], [2.485, 6.206, 7.957], [7.548, 6.36, 8.009], [5.015, 3.754, 8.06], [0.031, 1.33, 8.104], [5.033, 6.267, 8.108], [5.062, 1.321, 8.15], [6.336, 3.564, 8.813], [3.696, 3.689, 8.819], [3.689, 6.373, 8.824], [1.254, 3.762, 8.875], [6.343, 6.098, 8.883], [1.382, 1.273, 8.905], [1.241, 6.272, 8.898], [3.718, 1.274, 8.946], [6.347, 1.665, 8.998], [3.269, 7.479, 9.611], [6.789, 4.954, 9.633], [3.273, 2.598, 9.651], [1.708, 2.544, 9.702], [1.704, 7.52, 9.702], [0.807, 5.004, 9.715], [3.0, 5.006, 11.057], [6.906, 7.114, 11.109], [7.189, 3.136, 11.188], [2.76, 1.204, 11.708], [4.631, 6.228, 13.386], [0.887, 2.341, 13.74], [6.994, 4.809, 14.849], [5.979, 0.989, 14.864], [3.299, 3.792, 14.891], [2.24, 7.455, 14.979], [1.744, 5.255, 17.08], [3.763, 1.484, 17.089], [5.51, 3.27, 17.066], [7.515, 7.021, 17.079], [4.645, 6.154, 17.092], [0.855, 2.374, 16.935], [6.012, 1.03, 19.19], [7.068, 4.769, 19.194], [3.255, 3.712, 19.195], [2.201, 7.525, 19.192], [0.855, 2.365, 20.874], [4.637, 6.142, 20.826], [7.041, 7.473, 22.489], [5.978, 3.727, 22.495], [3.295, 0.986, 22.498], [2.23, 4.79, 22.497], [5.552, 1.473, 24.643], [7.521, 5.241, 24.64], [1.718, 7.02, 24.598], [3.756, 3.244, 24.595], [0.854, 2.341, 24.589], [4.639, 6.135, 24.714]]}, "structure_relaxed_in_r2scan": {"lattice_angstrom": [[7.553, 0.0, 0.0], [0.0, 7.553, 0.0], [3.48, 3.876, 39.008]], "species": ["Ca", "Ca", "Ca", "Ca", "Ge", "Ge", "Ca", "Ca", "Ca", "Ca", "Ca", "C", "C", "C", "C", "C", "C", "C", "C", "C", "C", "C", "C", "C", "C", "C", "C", "C", "C", "C", "C", "C", "C", "C", "C", "C", "C", "C", "C", "C", "C", "C", "C", "C", "C", "C", "C", "C", "C", "C", "C", "C", "C", "C", "C", "C", "C", "C", "C", "C", "C", "C", "C", "C", "C", "C", "C", "C", "C", "C", "C", "C", "C", "C", "C", "C", "C", "C", "C", "C", "C", "C", "C", "C", "C", "C", "C", "C", "C", "C", "C", "C", "C", "C", "C", "C", "C", "C", "C", "C", "C", "C", "C", "C", "C", "C", "C", "C", "C", "C", "C", "C", "C", "C", "C", "C", "C", "C", "C", "C", "C", "C", "C", "C", "C", "C", "C", "C", "C", "C", "C", "C", "C", "C", "C", "C", "C", "C", "C", "C", "C", "C", "C", "C", "C", "C", "C", "C", "C", "C", "C", "C", "C", "C", "C", "C", "C", "C", "C", "C", "C", "C", "C", "C", "C", "C", "C", "C", "C", "C", "C", "C", "C", "C", "C", "C", "C", "C", "C", "C", "C", "C", "C", "C", "C", "Ca", "Ca", "Ca", "Ca", "Ge", "Ge", "Ca", "Ca", "Ca", "Ca", "Ge", "Ge", "Ge", "Ge", "Ca", "Ca", "Ca", "Ca", "Ca", "Ca", "Ge", "Ge", "Ca", "Ca", "Ca", "Ca", "Ge", "Ge", "Ge", "Ge", "Ca", "Ca"], "cartesian_positions_angstrom": [[7.352, 4.701, -12.451], [6.297, 0.855, -12.34], [2.616, -0.107, -12.294], [3.579, 3.652, -12.178], [1.028, 2.267, -11.115], [5.075, 5.977, -10.79], [1.268, 6.358, -8.989], [6.721, 3.719, -9.09], [5.924, 0.421, -8.479], [1.964, 2.219, -8.388], [4.206, 5.23, -7.961], [2.009, 4.916, -7.108], [5.488, 2.418, -7.022], [0.362, 4.996, -7.098], [7.196, 2.464, -7.078], [0.402, 0.011, -7.087], [2.102, 0.061, -7.071], [5.079, 6.758, -6.312], [5.098, 3.557, -6.216], [7.537, 3.754, -6.244], [2.44, 6.318, -6.256], [0.104, 6.291, -6.255], [0.009, 1.241, -6.224], [2.426, 3.799, -6.194], [2.457, 1.186, -6.15], [5.068, 1.023, -6.133], [3.771, 3.754, -5.429], [3.785, 6.362, -5.444], [6.32, 6.365, -5.426], [3.759, 1.236, -5.363], [6.301, 3.832, -5.354], [1.233, 3.701, -5.313], [1.248, 1.303, -5.298], [6.318, 1.201, -5.288], [1.265, 6.281, -5.281], [3.803, 5.056, -4.512], [6.276, 5.069, -4.488], [3.766, 2.502, -4.473], [6.304, 2.506, -4.443], [3.751, 7.546, -4.443], [1.256, 7.551, -4.42], [1.256, 5.021, -4.428], [6.326, 7.541, -4.421], [1.25, 2.51, -4.409], [0.0, 0.0, -3.561], [0.0, 2.518, -3.561], [0.0, 5.036, -3.561], [2.518, 0.0, -3.561], [2.518, 2.518, -3.561], [2.518, 5.036, -3.561], [5.036, 0.0, -3.561], [5.036, 2.518, -3.561], [5.036, 5.036, -3.561], [0.0, 1.259, -2.67], [0.0, 3.777, -2.67], [0.0, 6.294, -2.67], [2.518, 1.259, -2.67], [2.518, 3.777, -2.67], [2.518, 6.294, -2.67], [5.036, 1.259, -2.67], [5.036, 3.777, -2.67], [5.036, 6.294, -2.67], [1.259, 6.294, -1.78], [1.259, 1.259, -1.78], [1.259, 3.777, -1.78], [3.777, 6.294, -1.78], [3.777, 1.259, -1.78], [3.777, 3.777, -1.78], [6.294, 6.294, -1.78], [6.294, 1.259, -1.78], [6.294, 3.777, -1.78], [1.259, 7.553, -0.89], [1.259, 2.518, -0.89], [1.259, 5.036, -0.89], [3.777, 7.553, -0.89], [3.777, 2.518, -0.89], [3.777, 5.036, -0.89], [6.294, 7.553, -0.89], [6.294, 2.518, -0.89], [6.294, 5.036, -0.89], [2.518, 5.036, 0.0], [2.518, 0.0, 0.0], [2.518, 2.518, 0.0], [5.036, 5.036, 0.0], [5.036, 0.0, 0.0], [5.036, 2.518, 0.0], [7.553, 5.036, 0.0], [7.553, 0.0, 0.0], [7.553, 2.518, 0.0], [2.518, 6.294, 0.89], [2.518, 1.259, 0.89], [2.518, 3.777, 0.89], [5.036, 6.294, 0.89], [5.036, 1.259, 0.89], [5.036, 3.777, 0.89], [7.553, 6.294, 0.89], [7.553, 1.259, 0.89], [7.553, 3.777, 0.89], [3.777, 3.777, 1.78], [3.777, 6.294, 1.78], [3.777, 1.259, 1.78], [6.294, 3.777, 1.78], [6.294, 6.294, 1.78], [6.294, 1.259, 1.78], [1.259, 3.777, 1.78], [1.259, 6.294, 1.78], [1.259, 1.259, 1.78], [3.777, 5.036, 2.67], [3.777, 7.553, 2.67], [3.777, 2.518, 2.67], [6.294, 5.036, 2.67], [6.294, 7.553, 2.67], [6.294, 2.518, 2.67], [1.259, 5.036, 2.67], [1.259, 7.553, 2.67], [1.259, 2.518, 2.67], [5.036, 2.518, 3.561], [5.036, 5.036, 3.561], [5.036, 0.0, 3.561], [7.553, 2.518, 3.561], [7.553, 5.036, 3.561], [7.553, 0.0, 3.561], [2.518, 2.518, 3.561], [2.518, 5.036, 3.561], [2.518, 0.0, 3.561], [2.52, 1.254, 4.45], [7.548, 3.774, 4.448], [2.519, 3.776, 4.444], [2.521, 6.301, 4.454], [5.039, 3.775, 4.45], [7.547, 1.257, 4.45], [5.037, 1.256, 4.453], [7.547, 6.299, 4.454], [5.037, 6.298, 4.457], [1.254, 3.773, 5.323], [1.249, 6.304, 5.334], [1.259, 1.257, 5.328], [3.785, 3.775, 5.332], [3.784, 1.257, 5.346], [6.286, 1.255, 5.353], [6.29, 3.776, 5.353], [3.791, 6.299, 5.351], [6.29, 6.3, 5.362], [1.25, 5.038, 6.195], [1.26, 2.511, 6.204], [3.778, 5.03, 6.223], [3.781, 2.52, 6.231], [1.254, 0.014, 6.231], [6.293, 2.502, 6.245], [6.292, 5.036, 6.256], [3.788, 0.002, 6.26], [6.292, 0.017, 6.274], [2.499, 5.031, 7.064], [2.516, 2.52, 7.086], [0.024, 2.495, 7.1], [2.513, 7.549, 7.103], [0.018, 5.031, 7.105], [5.022, 2.505, 7.144], [5.014, 5.023, 7.148], [7.55, 0.042, 7.158], [5.058, 0.01, 7.201], [2.522, 1.257, 7.947], [0.022, 3.709, 7.956], [2.487, 3.847, 7.964], [2.478, 6.212, 7.971], [7.568, 6.366, 8.007], [5.014, 3.757, 8.057], [0.024, 1.306, 8.112], [5.022, 6.268, 8.094], [5.061, 1.299, 8.15], [6.32, 3.641, 8.841], [3.699, 3.678, 8.829], [3.69, 6.371, 8.834], [1.253, 3.761, 8.89], [6.33, 6.111, 8.863], [1.37, 1.258, 8.93], [1.242, 6.286, 8.915], [3.742, 1.26, 8.968], [6.34, 1.527, 9.03], [3.296, 7.475, 9.633], [6.787, 4.956, 9.518], [3.283, 2.588, 9.649], [1.706, 2.535, 9.733], [1.682, 7.515, 9.758], [0.78, 5.006, 9.72], [2.918, 5.076, 11.102], [6.947, 7.26, 11.094], [7.28, 3.112, 11.163], [2.825, 1.197, 11.674], [4.681, 6.288, 13.303], [0.942, 2.336, 13.697], [7.057, 4.835, 14.776], [6.036, 1.032, 14.818], [3.331, 3.804, 14.816], [2.281, 7.476, 14.934], [1.785, 5.281, 17.011], [3.805, 1.515, 17.031], [5.548, 3.294, 16.983], [7.562, 7.045, 17.02], [4.691, 6.176, 16.994], [0.895, 2.4, 16.867], [6.052, 1.042, 19.105], [7.097, 4.791, 19.101], [3.293, 3.746, 19.105], [2.25, 7.548, 19.104], [0.879, 2.396, 20.797], [4.67, 6.167, 20.746], [7.06, 7.51, 22.44], [6.016, 3.752, 22.448], [3.308, 1.003, 22.444], [2.261, 4.798, 22.44], [5.567, 1.495, 24.562], [7.552, 5.265, 24.563], [1.747, 7.031, 24.492], [3.783, 3.26, 24.508], [0.873, 2.358, 24.564], [4.662, 6.145, 24.662]]}}], "notes_on_the_results": {"notes": ["the search could add or remove atoms at the chemical potentials given, as if from a reservoir, and the interface energy includes what that gained; had the two crystals been their only source, with pure elements left over, the same cells would give 4.47 J/m², or less if those elements reacted in turn"]}, "run_times": ["structure search with the learned potential PET-MAD (217 atoms): 990 s on 16 vCPUs (Intel Xeon).", "r²SCAN relaxation in our DFT code (217 atoms): 338 s on 16 vCPUs (AMD EPYC).", "r²SCAN single point in our DFT code (217 atoms): 576 s on 16 vCPUs (AMD EPYC)."]}